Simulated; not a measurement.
{"film": "amorphous In–Sn oxide (In:Sn = 9:1)", "defect": "one added H", "series": "Added H atoms in amorphous In–Sn oxide (In:Sn = 9:1), from site to site", "method": "Plane-wave PAW DFT in our DFT code, at the one k-point (¼, ¼, ¼) and at the film's own fixed lattice. r²SCAN found the structures, with the middle of a smooth cutoff at 330 eV in the searches and then at 540 eV. HSE06, DD-PBE0 and HISS are single points at those structures, at 510 eV. DD-PBE0 has 1/ε∞ = 0.242 of exact exchange, by the film's calculated ε∞, and HISS is a double range-separated hybrid. An even number of electrons was relaxed without spin, and then tested for a lower magnetic state in r²SCAN, but in the hybrids only at saddles with a narrow gap. \"HSE06, relaxed\" is no single point, but has each structure converged again in HSE06. At each charge DFT relaxed starting structures about the site, and for a full shell that stayed there a learned potential proposed more. The lowest form at the site was taken, which needn't be the lowest in the cell. Where hops were searched, it then settled, step by step, into any lower minimum that it reaches with its electrons kept, either over less than 0.2 eV or, if that minimum is no hop away, by a way no higher than its lowest hop. Values are for the settled form unless they say otherwise. H was searched throughout one sphere, of radius 3.5 Å about an O, so its forms lie at different places. At +1 it's a hydroxyl. At −1 it was searched as H⁻ on metal, and separately as a hydroxyl beside two electrons that metals trap within 4.2 Å of the H, and a level takes the lower of those in each method unless it says otherwise. That second search mostly began by drawing two metals together as the O between them made way, or by making room for a lone pair on any Sn, Sb or Ge. It had no learned potential, hops or settling, so how fast its form arises is unknown, and charge 0 wasn't started from it. A formation energy has the Fermi level at the conduction edge, counts O from ½O₂ and H from ½H₂ at rest, and has Kumagai and Oba's correction for a charge's images. A level (q/q′) is the Fermi level at which those charges tie. Levels are counted from the same method's conduction edge in the perfect cell, with its atoms at rest, so a negative one is in the gap and a positive one in the band. That edge is at Γ, from a 2×2×2 mesh. Electrons that spread over more than a quarter of the atoms are the band's, and give no value. Atoms' shares and charges, lengths and harmonic wavenumbers are r²SCAN's. A free energy adds the ideal gas and three modes for each atom that comes or goes, and no other change in the film's vibrations or edges. To see whether the glass itself had relaxed, each full shell's form was undone, with any missing O put back in the best of up to 25 holes. A form one hop away wasn't, and may include such a gain. It's the end of one of the lowest few hops, and others may end lower. A metal counts as bonded to O and to H within 2.65 and 2.45 Å for In and 2.6 and 2.35 Å for Sn. A bond to O is broken or made if it passes that by 0.15 Å on both sides. Coordinates are in Å from the O, the vacant site, the H or the middle of two H.", "film's_making": "The film is modelled by 6 cubic and periodic cells of 153 atoms, with no surface and no hydrogen of their own. They're fully oxidised (In at +3, Sn at +4), so no cation dopes them, and they have no carriers. A learned potential cooled each from a melt, at 30 K/ps from 1,900 to 700 K, at no pressure. Its cations began mixed at random, and cells so small can't show whether they would separate. 6 more of this film's cells were dropped for beginning to crystallise. r²SCAN relaxed the cells to zero pressure, though a cube keeps a shear stress, mostly of 1 to 2 GPa, and aged them: it put a vacancy (neutral, and +2) or a proton at each O, or a hydride beside each metal atom, relaxed, undid that and relaxed again, and kept forms that were over 0.04 eV lower with no O–O or metal–metal bond. A wider search can still find lower ones. A sputtered or ALD film isn't made so, and its structure may differ.", "known_errors": "A random sample of defects was repeated, across some tens of amorphous oxides of In or Sn with various other cations. At the same structures, 34 r²SCAN levels differed in VASP by 0.03 eV, and 70 formation energies by 0.05 (root mean squares; 2 and 4% of the gap). From each method's conduction edge, 136 levels lay on average 0.53 eV higher in r²SCAN than in the RPA with G₀W₀'s edge, and 0.38 higher in HSE06 (20 and 14% of G₀W₀'s gap). DD-PBE0's and HISS's differed from the RPA's by 2 and 4% of it (root mean squares), though their gaps are 19 and 23% wider. None of those was a one-electron level, or that of a hydroxyl's own search. At 16 sites in ten oxides with other cations than In, Ga and Zn, about 50% more starts were added to r²SCAN's search for a hydroxyl at −1. Fourteen kept their energy within 0.05 eV. One came out 0.09 eV higher, and one 0.74 lower, which lowers its level by about a third of r²SCAN's gap. The following tests are of the same methods in amorphous In–Ga–Zn oxides. At 34 sites r²SCAN's search was repeated with twice the effort and another seed. Of their 60 forms, 49 kept their energy within 0.05 eV. Seven came out lower, by up to 0.4 eV (about 30% of r²SCAN's gap), and four higher, by up to 0.75. Forms in five compositions were relaxed again in cells eight times as large, in r²SCAN at the lower cutoff and with no new search. Some bare vacancies then gave their electrons to the band, and fell by 0.4 to 1.5 eV (30% of r²SCAN's gap or more), so the small cell can hold forms that a film wouldn't. They were all three neutral ones whose filled level lay within 0.3 eV of the conduction edge, three of 13 from there to 0.7, and seven of nine at +1 within 0.6, but none of 13 deeper forms. With electrons kept at the defect, 39 levels moved by 0.05 eV (root mean square; 4% of that gap), and 81 formation energies by 0.06, but 20 others, in which more than five atoms move over 0.5 Å, by 0.18 (15%). Those tests were made before the hydroxyl was searched at −1. With about twice the starts its energy stayed within 0.05 eV at 17 of 24 sites, fell at six, by up to 0.3 eV (about 25% of r²SCAN's gap), and rose at one, by 0.4. A site then also starts from the whole cell's other minima, which lowered about one in eight, by a median of 0.3 eV and up to 1.2. Others may be missed by as much. In cells eight times as large, 20 forms with two electrons trapped beside one H were relaxed again too. Five of the nine whose filled level lay over r²SCAN's conduction edge or within 0.3 eV of it gave them to the band, but none of 11 deeper ones. With their electrons kept, their levels moved by 0.05 eV (root mean square; 3% of r²SCAN's gap). With the hydroxyl, 13 r²SCAN levels differed in VASP by 0.02 eV (2% of the gap), and 11 lay on average 0.57 eV over the RPA's, HSE06's 0.36 over, DD-PBE0's 0.04 under and HISS's 0.06 over (19, 12, 1 and 2% of G₀W₀'s gap). The correction for images puts its whole charge at the H, which by a model of two point charges lowers its level by about 0.02 eV.", "lab_check": "Nothing that this method gives for defects in this film has been checked against measurements. Against six measured amorphous oxides with Sn or Mg, HSE06's gaps were on average 31% too narrow, and HISS's and DD-PBE0's 12 and 15% off (root mean squares). What follows is of the same method in oxides of In, Ga and Zn alone. We found no measured thermodynamic level or formation energy of this defect in an amorphous film, so those and their trends with composition are unchecked. r²SCAN and HSE06 make H a shallow donor in crystalline ZnO, In₂O₃ and β-Ga₂O₃, as H or muonium is observed to be, while DD-PBE0 and HISS put its (+1/−1) level 0.3 eV under β-Ga₂O₃'s conduction edge. In dense amorphous InGaZnO₄ each method makes the lowest H⁺ stabler than the lowest H⁻ up to the conduction edge, in all eight cells, and in HSE06 no neutral atom was stable at any of 58 sites, as measured carriers and muons imply. A hydroxyl beside two trapped electrons, which was searched after that check, is stabler than the cell's lowest H⁺ at the edge in one of them in DD-PBE0 and HISS, and in none in r²SCAN or HSE06. With no bar set, H⁻'s filled level there (at the 50 or so sites where it stood out from the valence band) was on average 27% shallower in HSE06 than a measured state that grows with H but may be OH's, and 3 to 6% deeper in HISS and DD-PBE0. Five of hydrogen's harmonic wavenumbers in crystalline ZnO and In₂O₃ were 5.3% from measured ones in r²SCAN (root mean square, with the stretches' anharmonicity taken out), which just misses our bar of 5%. HSE06's gap of amorphous InGaZnO₄ is 21% under measured ones, and DD-PBE0's and HISS's are 8 to 9% over.", "cell": {"atoms": "In54 Sn6 O93", "side_Å": 12.66, "film's_density_g/cm³": 6.94}, "site": "cell 1, site 131, an O that was chosen at random, apart from its cell's others", "cell's_gap_eV": {"r²SCAN": 0.95, "HSE06": 1.93, "DD-PBE0": 2.54, "HISS": 2.89, "HSE06, relaxed": 1.98}, "calculated_static_permittivity_in_the_correction": 17.5, "charges": [{"charge": "+1", "starting_structures": "55, of which 8 went to another place or bonding", "hydrogen_is": "a hydroxyl", "hydrogen": [{"nearest_O_Å": 0.974, "next_O_Å": 2.28, "between_those_O_Å": 3.22, "nearest_O's_metals": "In at 2.17 Å (5 O), In at 2.21 Å (6 O), In at 2.64 Å (7 O)", "Bader_charge_e": 0.6}], "from_the_chosen_site_Å": 2.78, "film's_change": {"furthest_move": "In by 1.87 Å", "move_over_0.5_Å": "1 In and 1 O", "bonds_broken": "2 In–O", "bonds_made": "3 In–O"}, "atoms_within_3.5_Å_xyz": "H 0.00 0.00 0.00; O -0.25 -0.56 -0.76; O -0.02 1.20 1.93; In 1.17 -2.22 -1.03; In -2.39 -0.77 -1.08; O -0.92 -1.64 2.17; In -2.02 1.49 1.59; O 2.15 -0.36 -2.18; O -2.96 0.96 -0.18; O 1.65 2.65 0.10; In 0.37 -0.05 -3.27; In -0.08 -0.25 3.39; O 2.63 -2.11 0.48; O 1.05 2.23 -2.45", "H's_wavenumbers_cm⁻¹": [3600, 987, 597], "formation_energy_eV": {"r²SCAN": -1.62, "HSE06": -1.45, "DD-PBE0": -1.19, "HISS": -1.09, "HSE06, relaxed": -1.45}, "of_which_the_images'_correction_in_r²SCAN_eV": 0.07, "to_add_for_a_free_energy_eV": {"for its H, against 0.05 bar of H₂": {"100 °C": 0.44}}}, {"charge": "0", "searched_without": "any start from the hydroxyl beside trapped electrons, which with one electron may be a form too, and the lowest", "starting_structures": "2, of which 1 trapped their charge elsewhere in the film and 1 gave electrons to the conduction band", "no_form": "r²SCAN found none here, and the hybrids weren't tried."}, {"charge": "−1", "searched_as": "H⁻ on metal", "starting_structures": "45, of which 3 went to another place or bonding and 9 gave electrons to the conduction band", "hydrogen_is": "H on metal", "hydrogen": [{"nearest_O_Å": 2.461, "its_metals": "In at 1.79 Å (5 O), In at 1.98 Å (5 O)", "Bader_charge_e": -0.44}], "from_the_chosen_site_Å": 2.83, "film's_change": {"furthest_move": "O by 1.75 Å", "move_over_0.5_Å": "2 O", "bonds_broken": "2 In–O", "bonds_made": "3 In–O"}, "atoms_within_3.5_Å_xyz": "H 0.00 0.00 0.00; In -0.34 1.12 1.35; In 0.95 -0.17 -1.73; O 1.42 -1.92 -0.61; O 0.72 -0.62 2.50; O -2.49 1.06 0.02; O -0.91 -1.58 -2.00; O -0.47 1.28 -2.35; O 1.00 2.65 0.58; In 2.23 -1.54 1.29; In -2.32 0.13 -1.91; O 2.53 1.29 -1.24; O -1.93 0.36 2.51; In -0.25 -3.24 -0.77; O 3.09 0.39 1.21; In -1.23 -1.62 2.83", "H's_wavenumbers_cm⁻¹": [1718, 745, 649], "highest_filled_Kohn–Sham_level_with_over_8%_on_H,_where_near_or_over_the_valence_edge_eV": {"r²SCAN": -1.04, "HSE06": -1.84, "DD-PBE0": -2.45, "HISS": -2.7, "HSE06, relaxed": -1.88}, "formation_energy_eV": {"r²SCAN": 1.86, "HSE06": 1.82, "DD-PBE0": 1.54, "HISS": 1.44, "HSE06, relaxed": 1.78}, "of_which_the_images'_correction_in_r²SCAN_eV": 0.04, "to_add_for_a_free_energy_eV": {"for its H, against 0.05 bar of H₂": {"100 °C": 0.31}}}, {"charge": "−1", "searched_as": "a hydroxyl beside two trapped electrons", "starting_structures": "100, of which 78 gave electrons to the conduction band, 4 went to another place or bonding and 1 trapped their charge elsewhere in the film. The structure given was relaxed from a minimum of another search in this cell", "hydrogen_is": "a hydroxyl", "hydrogen": [{"nearest_O_Å": 0.969, "next_O_Å": 2.83, "between_those_O_Å": 3.62, "nearest_O's_metals": "In at 2.17 Å (6 O), In at 2.18 Å (5 O)", "Bader_charge_e": 0.56}], "trapped_electrons": {"of_the_highest_filled_level": "In with 4 O has 18% (and gains 0.66 e), In with 4 O has 11% (and gains 0.39 e)", "closest_of_those_metals": "In–In at 2.86 Å, against 3.47 in the perfect film"}, "from_the_chosen_site_Å": 2.79, "film's_change": {"furthest_move": "O by 1.96 Å", "move_over_0.5_Å": "3 O and 2 In", "bonds_broken": "3 In–O", "bonds_made": "2 In–O and 1 Sn–O"}, "atoms_within_3.5_Å_xyz": "H 0.00 0.00 0.00; O -0.26 -0.61 -0.71; In 1.12 -2.27 -0.92; In -2.42 -0.73 -0.99; In -1.60 1.80 1.46; O 1.24 2.52 0.36; O -2.80 1.05 -0.13; O -0.93 -1.66 2.31; In -0.01 0.02 3.03; O 2.11 -0.19 -2.18; In 2.55 1.67 -1.13; In 0.35 -0.21 -3.33; O 2.61 -2.06 0.51; O 0.96 2.43 -2.33", "H's_wavenumbers_cm⁻¹": [3663, 906, 443], "trapped_electrons'_Kohn–Sham_level_eV": {"r²SCAN": -0.05, "HSE06": -0.55, "DD-PBE0": -1.14, "HISS": -1.05, "HSE06, relaxed": -0.64}, "formation_energy_eV": {"r²SCAN": 1.03, "HSE06": 0.89, "DD-PBE0": 0.62, "HISS": 0.59, "HSE06, relaxed": 0.8}, "of_which_the_images'_correction_in_r²SCAN_eV": 0.05, "to_add_for_a_free_energy_eV": {"for its H, against 0.05 bar of H₂": {"100 °C": 0.42}}, "relaxed_at_+1,_in_r²SCAN_at_the_lower_cutoff": {"over_the_form_given_at_+1_eV": 0.0, "film's_furthest_atom_from_its_first_place_Å": 1.87}}], "level_(+1/−1)_from_the_conduction_edge_eV": {"r²SCAN": 1.33, "HSE06": 1.17, "DD-PBE0": 0.9, "HISS": 0.84, "HSE06, relaxed": 1.13}, "that_level_with_each_form_at_−1_eV": {"searched as H⁻ on metal": {"r²SCAN": 1.74, "HSE06": 1.64, "DD-PBE0": 1.36, "HISS": 1.26, "HSE06, relaxed": 1.62}, "searched as a hydroxyl beside two trapped electrons": {"r²SCAN": 1.33, "HSE06": 1.17, "DD-PBE0": 0.9, "HISS": 0.84, "HSE06, relaxed": 1.13}}, "stable_charge_at_the_conduction_edge,_before_any_hop": {"r²SCAN": "+1", "HSE06": "+1", "DD-PBE0": "+1", "HISS": "+1", "HSE06, relaxed": "+1"}, "those_methods_agree_on_it": true, "notes": ["At charge +1, the film doesn't go back once the defect is undone, but in r²SCAN stays 0.12 eV over where it began.", "In the second form at −1, in r²SCAN, the highest filled level lies over the conduction edge or within 0.3 eV of it, so in a larger cell the band may take its electrons.", "In the second form at −1, the film doesn't go back once the defect is undone, but in r²SCAN stays 0.12 eV over where it began."], "note_on_the_runs": "A run of rough relaxations has up to four, with the time of all and the steps of the longest.", "run_times": ["rough r²SCAN relaxations of a search, in our DFT code, 60 runs (153 to 154 atoms): 58 to 2,167 s each on 4 vCPUs (AMD EPYC, Intel Xeon).", "relaxations with a learned potential, and not DFT, 2 runs (154 atoms): 6 to 7 s each on one shared H100.", "r²SCAN relaxation and single point, in our DFT code, 6 runs (153 to 154 atoms): 123 to 218 s each on 8 vCPUs (AMD EPYC).", "single points in HSE06, DD-PBE0, HISS, with the search for lower states, in our DFT code, 4 runs (153 to 154 atoms): 36 to 49 s each on one H100.", "HSE06 relaxation and single point, in our DFT code, 4 runs (153 to 154 atoms): 20 to 26 s each on one H100.", "r²SCAN force constants by finite differences, in our DFT code, 3 runs (154 atoms): 176 to 1,176 s each on 8 vCPUs (AMD EPYC, Intel Xeon).", "the molecule H₂ in each method, in our DFT code (2 atoms): 97 s on 8 vCPUs (AMD EPYC).", "single points in r²SCAN, HSE06, DD-PBE0, HISS, with the search for lower states, in our DFT code (153 atoms): 130 s on one H100.", "single points in HSE06, with the search for lower states, in our DFT code (153 atoms): 33 s on one H100."]}